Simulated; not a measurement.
{"formula": "C5H7N3OS2", "space_group": "P-1", "property": "refractive index and optical absorption", "method": {"name": "r²SCAN+rVV10 by independent particles, moved to HSE06's gap, without excitons, local fields, phonons or spin–orbit coupling", "program": "dft", "known_error": "In our tests on three crystals of molecules or rare-gas atoms the refractive index was 6 to 9% too high, partly because their relaxed cells are denser than the measured ones."}, "notes": ["Local fields, which are strong in a molecule or a molecular ion, would lower the index most along its bonds, and can halve the birefringence, though they hardly changed a carbonate's.", "The onsets rest on HSE06's gap, which is too narrow in such crystals, and leave out excitons, which lower a real edge and so take back much of that error, or reverse it. In our two tests, that gap lay 0.3 and 0.4 eV above the measured edge of absorption.", "Coordinates of k are in the reciprocal axes of the conventional cell.", "The remaining notes are on the crystal's structure and ground state.", "In a crystal of molecules, the gap in r²SCAN+rVV10 was typically 35 to 45% narrower than by G₀W₀ in our tests."], "structure": {"cell": {"a": 4.999, "b": 7.795, "c": 9.741, "alpha": 89.07, "beta": 93.09, "gamma": 104.25}, "sites": [["C", "2i", 0.0688, 0.3295, 0.1286], ["C", "2i", 0.1313, 0.8324, 0.1141], ["C", "2i", 0.1553, 0.6681, 0.663], ["C", "2i", 0.2986, 0.2051, 0.5897], ["C", "2i", 0.4357, 0.1987, 0.4577], ["H", "2i", 0.0809, 0.8586, 0.2176], ["H", "2i", 0.0776, 0.1477, 0.574], ["H", "2i", 0.1982, 0.9591, 0.0612], ["H", "2i", 0.2365, 0.5947, 0.4708], ["H", "2i", 0.2924, 0.7599, 0.1193], ["H", "2i", 0.3408, 0.3389, 0.6311], ["H", "2i", 0.3812, 0.1232, 0.6649], ["O", "2i", 0.3402, 0.0923, 0.3655], ["N", "2i", 0.0882, 0.4438, 0.3364], ["N", "2i", 0.2176, 0.4423, 0.217], ["N", "2i", 0.3155, 0.6812, 0.5523], ["S", "2i", 0.1815, 0.3022, 0.9669], ["S", "2i", 0.2494, 0.7885, 0.8127]], "relaxed_in": "r²SCAN+rVV10", "starting_structure": "a measured one from the Crystallography Open Database"}, "values": {"refractive_index_at_long_wavelengths": 1.86, "electronic_permittivity": 3.46, "refractive_index_at_589_nm": 1.92, "refractive_index_at_589_nm_by_polarisation": {"at 33° from b": 1.6, "at 57° from b": 2.0, "at 36° from c": 2.11}, "birefringence_at_long_wavelengths": 0.446, "birefringence_at_589_nm": 0.518, "abbe_number": 20, "onset_of_direct_absorption_at_1_per_μm_eV": 3.86, "onset_above_band_gap_eV": 0.12, "onset_of_direct_absorption_at_10_per_μm_eV": 4.01, "direct_absorption_at_589_nm_per_μm": 0, "efficiency_of_an_ideal_solar_cell_0.5_μm_thick_by_direct_absorption_percent": 0.1}, "ground_state": {"method": "r²SCAN+rVV10", "program": "dft", "energy_above_hull_meV_per_atom": 212, "magnetic_order": "none"}, "notes_on_the_results": {"notes": ["Every transition is moved up by 0.81 eV, which makes the least direct gap 3.86 eV, as in HSE06. The band gap in HSE06 is 3.74 eV, and without phonons nothing is absorbed between the two.", "The transition across r²SCAN+rVV10's least direct gap, at the zone-boundary point k = (0.5, 0, 0), is forbidden or nearly so: its Kane energy 2|p|²/m is under 0.01 eV. The first transition at that point whose mean Kane energy is 1 eV or more lies 0.37 eV higher.", "Some polarisation reaches 1 per μm at 3.86 eV, and at 4.83 eV all of them do, a spread of 0.97 eV. The first polarisation lies at 38° from a and the last at 23° from b, 87° apart.", "Up to 11 eV, the mean ε₂, smoothed by 0.1 eV, has peaks of 2.8 at 4.5 eV, 1.4 at 5.6 eV, 3.9 at 6.7 eV and 2.8 at 9.2 eV.", "The remaining notes are on the crystal's structure and ground state.", "Its volume ends 7% smaller than in the measured structure from which it began. The calculation leaves out thermal and zero-point expansion."]}, "run_times": {"this_property": ["HSE06 single point with band energies (36 atoms, 30 k-points, bands at 6 k-points): 19 s on 16 vCPUs (AMD EPYC).", "r²SCAN+rVV10 single point with independent-particle optics (36 atoms, 60 k-points, 30-point k-mesh for the optics, 149 bands, k·p interpolation between the k-points): 23 s on 16 vCPUs (AMD EPYC).", "r²SCAN+rVV10 single point with independent-particle optics (36 atoms, 60 k-points, 1 k-point for the optics, 51 empty bands): 16 s on 16 vCPUs (AMD EPYC).", "Together these used 15 vCPU-minutes."]}}